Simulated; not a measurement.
{"formula": "BaLaAu2", "space_group": "Pmn2_1", "property": "Bader charges", "method": {"name": "r²SCAN, with Bader's analysis of the density", "program": "our DFT code", "known_error": "In our tests on over 100 crystals, our DFT code's and VASP's mean charges of an element differed by 0.01 e in the median, and by about 0.3 e at most, in perchlorates, where our DFT code's match a calculation with all the electrons."}, "notes": ["Sites are numbered by element in the order of the structure's list, and are given only where an element's atoms differ by 0.05 e or more.", "A Bader charge is not an oxidation state: in a salt it's usually smaller, and in an alloy it also counts how the atoms share the space.", "Our own script averages the atoms' charges, and gives any maximum of the density on a bond between two like atoms of a non-metal or metalloid to those atoms.", "Electrons between the atoms, as in an electride, count as an atom's unless the density has a maximum there.", "The values leave out spin–orbit coupling."], "values": {"mean_charges_e": {"Ba": 1.18, "La": 1.49, "Au": -1.34}, "charges_of_unlike_sites_e": {"Au1": -1.3, "Au2": -1.37}, "mean_basin_volumes_Å3": {"Ba": 29.1, "La": 24.3, "Au": 34.0}}, "structure": {"cell": {"a": 5.017, "b": 7.997, "c": 6.051}, "sites": [["Ba", "2a", 0, 0.0608, 0], ["La", "2a", 0, 0.5579, 0.1994], ["Au", "2a", 0, 0.2441, 0.5027], ["Au", "2a", 0, 0.6801, 0.6939]], "relaxed_in": "r²SCAN", "starting_structure": "a calculated one from the Open Quantum Materials Database"}, "ground_state": {"method": "r²SCAN", "program": "our DFT code", "energy_above_hull_meV_per_atom": 22, "magnetic_order": "none"}, "run_times": {"this_property": ["Our DFT code, r²SCAN single point with Bader charges (8 atoms, 400 k-points): 61 s on 4 vCPUs (AMD EPYC)."]}}